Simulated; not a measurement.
{"formula": "ZrSnGe", "space_group": "Cmcm", "property": "plasma frequency and Fermi velocity", "method": {"name": "r²SCAN", "program": "The DFT code and BoltzTraP2 26.3.1", "known_error": "In our tests on 28 metals, its plasma frequencies missed the measured ones by 13% in the median and were mostly too high, most of all in the magnets Fe and FeSn, at 1.7 and 2.6 times the measured."}, "notes": ["BoltzTraP2 interpolated the bands from 1938 irreducible k-points. The sums over the Fermi surface are at 300 K, without spin–orbit coupling. The plasma frequency is Drude's, unscreened. All electrons are taken to have one mean free path λ, which isn't calculated. Correlations that make electrons heavier are left out.", "The remaining notes are on the crystal's structure and ground state.", "r²SCAN puts grey tin, the reference for Sn, about 0.1 eV per atom too far below white tin, the metal (against the real difference in Mehl et al., arXiv:2010.07168). So a metal's formation energy can be about 0.1 eV too high for each Sn atom, as our fit to measured intermetallics also finds, with a wide scatter. That changes its energy above the hull only where elemental Sn is a competing phase."], "structure": {"cell": {"a": 4.026, "b": 15.438, "c": 3.979}, "sites": [["Zr", "4c", 0, 0.0969, 0.25], ["Sn", "4c", 0, 0.7497, 0.25], ["Ge", "4c", 0, 0.4429, 0.25]], "relaxed_in": "r²SCAN", "starting_structure": "a calculated one from the Alexandria database"}, "values": {"plasma_frequency_eV": 2.97, "rms_fermi_velocity_1e5_m_per_s": 5.3, "resistivity_times_mean_free_path_1e-16_ohm_m2": 31.7, "lowest_plasma_frequency_eV": 1.65, "highest_plasma_frequency_eV": 3.55, "resistivity_times_mean_free_path_along_best_axis_1e-16_ohm_m2": 23.8, "resistivity_times_mean_free_path_along_worst_axis_1e-16_ohm_m2": 78.6}, "ground_state": {"method": "r²SCAN", "program": "dft", "energy_above_hull_meV_per_atom": 99, "magnetic_order": "none"}, "notes_on_the_results": {"notes": ["The plasma frequency is 3.55 eV along c, 3.35 along a and 1.65 along b, with a root mean square of 2.97. On their own k-mesh, these sums have 0.25 states per eV and atom at the Fermi level.", "The resistivity times λ is 23.8 × 10⁻¹⁶ Ω m² along c, 25.0 along a and 78.6 along b, with a harmonic mean of 31.7."]}, "run_times": {"this_property": ["r²SCAN single point with band energies (6 atoms, 384 k-points, bands at 116 k-points): 23 s on 4 vCPUs (AMD EPYC).", "r²SCAN single point with band energies, 6 runs (6 atoms, 384 k-points): from 5 s (bands at 320 k-points) to 35 s (bands at 1,938 k-points) on 16 vCPUs, summing to 72 s.", "BoltzTraP2, band interpolation and Boltzmann transport, 4 runs (6 atoms, 5 bands): from 4 s (116 irreducible k-points) to 21 s (1,938 irreducible k-points) on 4 vCPUs (AMD EPYC), summing to 39 s.", "Together these used 23 vCPU-minutes."]}}